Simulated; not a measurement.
{"formula": "C13H4O2S5", "space_group": "P-1", "property": "band gap", "method": {"name": "HSE06, without phonons or spin–orbit coupling, but for the values that name the coupling", "program": "dft", "known_error": ""}, "notes": ["Coordinates of k are in the reciprocal axes of the conventional cell."], "structure": {"cell": {"a": 7.631, "b": 7.574, "c": 12.131, "alpha": 79.18, "beta": 89.59, "gamma": 65.24}, "sites": [["C", "2i", 0.0423, 0.1374, 0.1267], ["C", "2i", 0.0592, 0.184, 0.0117], ["C", "2i", 0.0678, 0.5907, 0.1769], ["C", "2i", 0.0867, 0.6472, 0.0556], ["C", "2i", 0.1119, 0.2833, 0.777], ["C", "2i", 0.1187, 0.7415, 0.8256], ["C", "2i", 0.2319, 0.054, 0.9628], ["C", "2i", 0.2427, 0.1446, 0.5924], ["C", "2i", 0.2499, 0.1171, 0.8414], ["C", "2i", 0.2487, 0.5278, 0.0072], ["C", "2i", 0.2646, 0.5749, 0.8923], ["C", "2i", 0.2989, 0.8647, 0.4809], ["C", "2i", 0.3777, 0.977, 0.6569], ["H", "2i", 0.1556, 0.0069, 0.1783], ["H", "2i", 0.1299, 0.7775, 0.7358], ["H", "2i", 0.3605, 0.3975, 0.0597], ["H", "2i", 0.3905, 0.4803, 0.855], ["O", "2i", 0.1904, 0.4426, 0.2377], ["O", "2i", 0.3585, 0.9029, 0.0188], ["S", "2i", 0.1358, 0.3722, 0.6354], ["S", "2i", 0.1571, 0.1175, 0.4672], ["S", "2i", 0.2914, 0.7389, 0.3858], ["S", "2i", 0.4446, 0.7589, 0.6065], ["S", "2i", 0.4658, 0.9628, 0.7925]], "relaxed_in": "r²SCAN+rVV10", "starting_structure": "a measured one from the Crystallography Open Database"}, "values": {"band_gap_eV": 1.41, "gap_type": "indirect, but nearly direct", "valence_top_at": "zone-boundary point k = (0, 0.5, 0)", "conduction_bottom_at": "zone-boundary point k = (0, 0.5, 0.5)", "least_direct_gap_eV": 1.43, "least_direct_gap_at": "zone-boundary point k = (0, 0.5, 0.5)", "band_gap_with_spin_orbit_eV": 1.41}, "ground_state": {"method": "r²SCAN+rVV10", "program": "dft", "energy_above_hull_meV_per_atom": 307, "band_gap_eV": 0.75, "magnetic_order": "none"}, "notes_on_the_results": {"notes": ["At their nearest, the two edges' k-points lie 0.26 Å⁻¹ apart.", "Spin–orbit coupling doesn't change the gap in r²SCAN on this structure, and so is taken not to change HSE06's.", "The remaining notes are on the crystal's structure and ground state.", "Its volume ends 6% smaller than in the measured structure from which it began. The calculation leaves out thermal and zero-point expansion."]}, "run_times": {"this_property": ["HSE06 single point with band energies (48 atoms, 18 k-points, bands at 6 k-points): 68 s on 32 vCPUs (Intel Xeon).", "r²SCAN single point, 2 runs (48 atoms): 7 s (18 k-points) and 40 s (75 k-points) on 16 vCPUs (Intel Xeon).", "r²SCAN single point with band energies, 3 runs (48 atoms, 40 k-points): from 17 s (bands at 15 k-points) to 58 s (bands at 146 k-points) on 16 vCPUs (Intel Xeon), summing to 1.8 min.", "r²SCAN+SOC single point with band energies (48 atoms, 30 k-points, with a search for the band edges over many further k-points): 90 s on 16 vCPUs (Intel Xeon).", "Together these used 1.7 vCPU-hours.", "Of these, the runs added for a study of the band edges with spin–orbit coupling (methods run: r²SCAN, r²SCAN+SOC) used 65 vCPU-minutes.", "A calculation may also rest on runs that weren't added for it."]}}